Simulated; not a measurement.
{"formula": "Ti(NO3)4", "space_group": "P2_1/c", "property": "refractive index and optical absorption", "method": {"name": "r²SCAN+rVV10 by independent particles, moved to HSE06's gap, without excitons, local fields, phonons or spin–orbit coupling", "program": "dft", "known_error": "In our tests on three crystals of molecules or rare-gas atoms the refractive index was 6 to 9% too high, partly because their relaxed cells are denser than the measured ones."}, "notes": ["The onsets rest on HSE06's gap, which is too narrow in such crystals, and leave out excitons, which lower a real edge and so take back much of that error, or reverse it. In our two tests, that gap lay 0.3 and 0.4 eV above the measured edge of absorption.", "The remaining notes are on the crystal's structure and ground state.", "In a wide-gap oxide of Ti, V, Nb, Ta, Mo or W, the gap in r²SCAN+rVV10 is typically 0 to 15% below the measured edge of absorption, by our tests."], "values": {"refractive_index_at_long_wavelengths": 1.77, "electronic_permittivity": 3.12, "refractive_index_at_589_nm": 1.81, "refractive_index_at_589_nm_by_polarisation": {"along b": 1.79, "at 4° from c": 1.8, "nearly perpendicular to the bc plane": 1.83}, "birefringence_at_long_wavelengths": 0.034, "birefringence_at_589_nm": 0.038, "abbe_number": 27, "onset_of_direct_absorption_at_1_per_μm_eV": 4.72, "onset_above_band_gap_eV": 0.03, "onset_of_direct_absorption_at_10_per_μm_eV": 5.28, "direct_absorption_at_589_nm_per_μm": 0, "efficiency_of_an_ideal_solar_cell_0.5_μm_thick_by_direct_absorption_percent": 0.0}, "structure": {"cell": {"a": 7.606, "b": 13.231, "c": 10.017, "beta": 124.67}, "sites": [["Ti", "4e", 0.1763, 0.1717, 0.4583], ["N", "4e", 0.0087, 0.5496, 0.2742], ["N", "4e", 0.142, 0.7448, 0.0623], ["N", "4e", 0.4017, 0.1734, 0.0308], ["N", "4e", 0.4908, 0.0648, 0.6583], ["O", "4e", 0.012, 0.6821, 0.9523], ["O", "4e", 0.0156, 0.0372, 0.3637], ["O", "4e", 0.0926, 0.7375, 0.6648], ["O", "4e", 0.0764, 0.1332, 0.2238], ["O", "4e", 0.0968, 0.0083, 0.8836], ["O", "4e", 0.2891, 0.7171, 0.5705], ["O", "4e", 0.3022, 0.2155, 0.8909], ["O", "4e", 0.334, 0.0835, 0.6684], ["O", "4e", 0.3534, 0.2154, 0.1232], ["O", "4e", 0.3566, 0.5163, 0.7465], ["O", "4e", 0.4637, 0.1061, 0.5299], ["O", "4e", 0.4749, 0.6057, 0.4268]], "relaxed_in": "r²SCAN+rVV10", "starting_structure": "a measured one from the Crystallography Open Database"}, "ground_state": {"method": "r²SCAN+rVV10", "program": "dft", "energy_above_hull_meV_per_atom": 0, "magnetic_order": "none"}, "notes_on_the_results": {"notes": ["Every transition is moved up by 1.38 eV, which makes the least direct gap 4.72 eV, as in HSE06. The band gap in HSE06 is 4.69 eV, and without phonons nothing is absorbed between the two.", "The transition across r²SCAN+rVV10's least direct gap, at Γ, is weak: its Kane energy 2|p|²/m is 0.07 eV, as a mean over polarisations. Several states lie at each end, and the Kane energy is summed over those at one end. The first transition at that point whose mean Kane energy is 1 eV or more lies 0.92 eV higher.", "The polarisations' onsets lie close together: their spread, from where one reaches 1 per μm to where all do, is 0.02 eV.", "Up to 12 eV, the mean ε₂, smoothed, has peaks of 0.44 at 4.8 eV, 2.4 at 5.7 eV, 7.1 at 6.6 eV and 2.5 at 9.4 eV.", "The remaining notes are on the crystal's structure and ground state.", "Its volume ends 8% smaller than in the measured structure from which it began. The calculation leaves out thermal and zero-point expansion."]}, "run_times": {"this_property": ["HSE06 single point with band energies (68 atoms, 8 k-points, bands at 3 k-points): 4.8 min on 32 vCPUs (AMD EPYC).", "r²SCAN+rVV10 single point with independent-particle optics, 2 runs (68 atoms, 24 k-points): 44 s (1 k-point for the optics, 121 empty bands) and 17 min (205 empty bands) on 16 vCPUs (AMD EPYC).", "Together these used 7.2 vCPU-hours."]}}